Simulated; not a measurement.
{"material": "amorphous Sb₄₅Ge₁₉S₃₆", "nominal_atomic_percent": {"Ge": 19.0, "S": 36.0, "Sb": 45.0}, "how_its_cells_were_made": "A learned potential (a NEP) cooled 6 melts of about 100 atoms (starting temperature 1200 K) at 0.7 K/ps, under 0.3 GPa, and another, PET-MAD, annealed them. VASP, in r²SCAN+rVV10 without spin, then relaxed each glass's atoms and volume at 0 K. The melts were cooled under a load, which was chosen to bring six trial glasses near their measured densities. So fast a quench leaves more disorder than a real glass has, and the composition may really crystallise or unmix.", "cell": "Number 2 of 6. One cell's values scatter about the glass's.", "atoms_in_the_cell": {"Ge": 19, "S": 37, "Sb": 46}, "structure": {"method": "A learned potential's quench, last relaxed in r²SCAN+rVV10 by our DFT code.", "cubic_cell_side_angstrom": 14.194, "positions_angstrom": {"Ge": [[7.97, 12.22, 8.75], [10.24, 12.73, 11.77], [13.64, 9.46, 2.4], [13.54, 3.81, 0.69], [11.03, 3.81, 0.15], [11.1, 5.91, 8.39], [12.71, 5.1, 11.56], [3.51, 2.37, 4.75], [4.38, 14.02, 12.64], [1.37, 14.08, 7.18], [7.19, 7.08, 0.93], [5.93, 10.51, 1.39], [0.4, 7.11, 13.56], [10.87, 8.04, 0.3], [10.14, 11.56, 5.2], [7.35, 2.74, 4.61], [11.95, 8.37, 6.06], [13.31, 12.18, 0.23], [13.74, 10.48, 12.56]], "S": [[11.31, 13.11, 3.98], [7.45, 10.14, 7.79], [12.53, 1.35, 1.6], [7.75, 3.62, 11.52], [10.04, 12.73, 7.43], [0.57, 9.19, 0.14], [4.69, 5.99, 10.44], [7.36, 6.58, 7.92], [6.14, 5.64, 13.79], [5.39, 8.29, 1.65], [13.49, 7.21, 11.59], [11.24, 9.69, 2.03], [7.68, 10.54, 2.79], [12.38, 12.73, 10.77], [13.19, 7.3, 4.57], [9.78, 8.08, 5.99], [10.69, 5.17, 12.46], [8.48, 8.4, 13.91], [9.12, 11.14, 10.52], [14.07, 3.68, 12.57], [8.98, 0.18, 10.78], [13.52, 6.16, 1.0], [12.6, 4.49, 9.4], [4.47, 11.74, 6.21], [13.18, 13.52, 7.06], [10.56, 1.74, 13.44], [2.43, 6.31, 13.1], [4.14, 7.94, 7.22], [5.74, 10.7, 11.58], [2.62, 9.11, 10.84], [12.41, 10.56, 5.73], [8.32, 5.9, 2.46], [14.15, 11.68, 2.26], [0.57, 2.17, 6.94], [12.63, 7.65, 8.08], [13.2, 4.01, 3.55], [11.36, 9.78, 12.81]], "Sb": [[13.35, 1.56, 3.88], [4.73, 5.78, 4.01], [7.34, 11.23, 13.39], [6.11, 2.01, 10.52], [7.05, 0.7, 6.34], [9.92, 2.44, 11.15], [12.1, 11.52, 8.24], [4.34, 13.34, 10.0], [7.42, 12.68, 3.99], [4.06, 2.49, 12.55], [9.69, 2.47, 3.36], [0.5, 0.19, 14.19], [6.13, 7.29, 11.92], [8.93, 6.78, 9.78], [4.1, 10.66, 8.51], [2.22, 2.96, 10.37], [10.63, 11.6, 0.26], [2.66, 4.76, 5.68], [8.46, 2.38, 8.2], [13.49, 0.7, 11.54], [2.35, 6.65, 10.64], [8.51, 3.81, 1.08], [2.41, 9.06, 3.98], [5.09, 8.55, 4.99], [10.49, 4.87, 6.0], [2.17, 11.74, 5.32], [1.73, 7.99, 6.6], [2.03, 5.74, 3.04], [13.35, 5.11, 5.75], [2.08, 3.36, 1.32], [10.7, 2.04, 6.39], [4.28, 1.05, 7.01], [1.69, 0.2, 9.91], [4.47, 3.46, 8.54], [6.81, 14.13, 13.74], [4.12, 9.27, 12.81], [1.91, 1.1, 3.02], [9.57, 13.93, 2.47], [12.79, 1.52, 8.3], [5.35, 2.98, 2.87], [3.75, 11.97, 2.14], [6.91, 4.38, 6.87], [1.28, 10.62, 7.88], [2.65, 12.32, 13.68], [9.63, 9.24, 8.32], [5.62, 14.13, 2.16]]}}, "density": {"method": "The volume that VASP's r²SCAN+rVV10 gave after the learned potential's quench.", "known_error": "It was about 4% under the measured density in 32 chalcogenide glasses and films.", "g_per_cm3": 4.74}, "thermal_conductivity": {"method": "Calculated by the harmonic theory of Allen and Feldman, in r²SCAN+rVV10 without spin, by our plane-wave PAW DFT code. That relaxed the cell's atoms again at its volume, to 0.003 eV/Å, and found its force constants by perturbation theory, at 300 eV and Γ. They were interpolated to 4×4×4 wavevectors. The long-ranged forces of the Born charges are left out in this cell, where the filled and empty levels at that k-point, which may be a defect's, lie within 0.5 eV, and the levels there are smeared by 0.05 eV. A mode's diffusivity sums its couplings to the others by the heat flux, and we gave that sum's delta function a Gaussian's standard deviation of 0.44 meV, which is four spacings of the lower half of the modes. The modes have Bose–Einstein statistics, and the structure is frozen at every temperature. Anharmonicity, the long free paths of sound waves, any electrons' heat and a film's interfaces are left out.", "known_error": "It usually reads low, and it failed its check on changes. For about 35 chalcogenide glasses and films at room temperature, it gave a median of about 0.75 of the measured value, and 0.6 to 1.15 for eight in ten. Most bulk selenides read about 0.7, as did Ge₂Sb₂Te₅, the best-measured film, while one laboratory's films and two Te-rich glasses mostly read high. It followed the changes among bulk Ge–Ga–Se glasses, but among like tellurides it did worse than assuming none. Other temperatures are unchecked, and many such glasses soften or crystallise below 600 K.", "at_300_k_w_per_m_k": 0.167, "along_x_y_and_z_at_300_k_w_per_m_k": [0.162, 0.18, 0.158], "by_temperature_w_per_m_k": {"100 K": 0.149, "150 K": 0.159, "200 K": 0.163, "250 K": 0.165, "300 K": 0.167, "400 K": 0.168, "500 K": 0.169, "600 K": 0.169}}, "run_times": ["r²SCAN+rVV10 relaxation, perturbation theory and Allen–Feldman sums in our DFT code (102 atoms): 786 s on 16 vCPUs (AMD EPYC)."]}